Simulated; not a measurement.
{"formula": "Tl2UF7", "space_group": "C2/c", "property": "Bader charges", "method": {"name": "r²SCAN+U (U = 1 eV on uranium), with Bader's analysis of the density", "program": "our DFT code", "known_error": "In our tests on over 100 crystals, our DFT code's and VASP's mean charges of an element differed by 0.01 e in the median, and by about 0.3 e at most, in perchlorates, where our DFT code's match a calculation with all the electrons."}, "notes": ["Sites are numbered by element in the order of the structure's list, and are given only where an element's atoms differ by 0.05 e or more.", "A Bader charge is not an oxidation state: in a salt it's usually smaller, and in an alloy it also counts how the atoms share the space.", "Our own script averages the atoms' charges, and gives any maximum of the density on a bond between two like atoms of a non-metal or metalloid to those atoms.", "The values leave out spin–orbit coupling.", "The remaining notes are on the crystal's structure and ground state.", "The ground state's moments on uranium are the spins alone, without the orbital moments that spin–orbit coupling brings. The real moments on uranium, and their order, may be quite different, or they may vanish.", "In our tests on UO₂, CeO₂ and CeF₃, the gap in r²SCAN+U was about 1 to 3 eV too narrow (against the measured gaps in Chen and Kaltsoyannis, J. Phys. Chem. C 126, 11426, 2022; Lukens et al., Chemical Science, 2023; and Itoh et al., Journal of Luminescence, 2009).", "With spin–orbit coupling a gap in r²SCAN+U is usually too narrow, so it needn't be nearer the real one than the gap without.", "r²SCAN+U can choose the wrong magnetic order, or give one to a crystal that really has none."], "caution": "The crystal's structure or ground state is in some doubt; see the notes after the results.", "values": {"mean_charges_e": {"Tl": 0.91, "U": 3.19, "F": -0.72}, "charges_of_unlike_sites_e": {"F1": -0.72, "F2": -0.71, "F3": -0.75, "F4": -0.69}, "mean_basin_volumes_Å3": {"Tl": 30.6, "U": 14.2, "F": 14.9}}, "structure": {"cell": {"a": 14.136, "b": 7.324, "c": 8.923, "beta": 129.04}, "sites": [["Tl", "8f", 0.173, 0.062, 0.2647], ["U", "4e", 0, 0.5718, 0.25], ["F", "4e", 0, 0.8647, 0.25], ["F", "8f", 0.078, 0.3715, 0.0413], ["F", "8f", 0.113, 0.3224, 0.4044], ["F", "8f", 0.171, 0.3671, 0.8251]], "relaxed_in": "r²SCAN+U (U = 1 eV on uranium)", "starting_structure": "a calculated one from the Alexandria database"}, "ground_state": {"method": "r²SCAN+U", "program": "our DFT code", "energy_above_hull_meV_per_atom": 0, "magnetic_order": "antiferromagnetic", "kind_of_order_is_decided_in_this_method": false}, "notes_on_the_results": {"notes": ["The remaining notes are on the crystal's structure and ground state.", "The crystal's relaxation moved far from the starting structure.", "The magnetic order is undecided, since the lowest states are too close to rank with confidence.", "The gap depends on the order: in r²SCAN+U and on the same k-points, another state, with a net moment of 1.0 μB per formula unit, has a gap that is 0.08 eV narrower."]}, "run_times": {"this_property": ["Our DFT code, r²SCAN+U single point with Bader charges (20 atoms, 5×5×5 k-mesh, spin-polarised): 93 s on 16 vCPUs (Intel Xeon)."]}}